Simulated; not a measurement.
{"formula": "Rb3Pb2I2Br5", "space_group": "I4/mmm", "property": "spin–orbit splittings at the band edges", "method": {"name": "r²SCAN with spin–orbit coupling", "program": "dft", "known_error": "In our tests on 11 semiconductors with no atom heavier than tellurium, r²SCAN's split-off energies were typically 5% under the measured ones (in Carrier and Wei, arXiv:cond-mat/0403409), while its gaps are usually too narrow, and its spin splittings have had only one test against measurement (Sakano et al., arXiv:1205.3005)."}, "notes": ["The bands, and so the gap, were made self-consistent with spin–orbit coupling, with no atom moved.", "The crystal has an inversion, which with time reversal keeps every level twofold, so no band's spins are split.", "Coordinates of k are in the reciprocal axes of the conventional cell.", "The remaining notes are on the crystal's structure and ground state.", "Without spin–orbit coupling, the gap in r²SCAN+rVV10 of a halide of Tl or Pb is typically about 10% too narrow.", "With spin–orbit coupling a gap in r²SCAN+rVV10 is usually too narrow, so it needn't be nearer the real one than the gap without."], "values": {"r²SCAN_gap_without_the_coupling_eV": 2.27, "r²SCAN_gap_with_the_coupling_eV": 1.31, "valence_top_at": "zone-boundary point k = (0.5, 0.5, 0)", "conduction_bottom_at": "zone-boundary point k = (0.5, 0.5, 0)", "valence_spin_splitting_meV": 0, "valence_spin_splitting_coefficient_α_eV_Å": 0, "conduction_spin_splitting_meV": 0, "conduction_spin_splitting_coefficient_α_eV_Å": 0}, "structure": {"cell": {"a": 5.842, "c": 29.692}, "sites": [["Rb", "2a", 0, 0, 0], ["Rb", "4e", 0, 0, 0.1727], ["Pb", "4e", 0, 0, 0.3996], ["I", "4e", 0, 0, 0.2943], ["Br", "2b", 0, 0, 0.5], ["Br", "8g", 0, 0.5, 0.0935]], "relaxed_in": "r²SCAN+rVV10", "starting_structure": "a calculated one from the Alexandria database"}, "ground_state": {"method": "r²SCAN+rVV10", "program": "dft", "energy_above_hull_meV_per_atom": 58, "magnetic_order": "none"}, "notes_on_the_results": {"notes": ["Without the coupling, neither edge is a threefold level that lies clear of the other bands, so no split-off energy is given."]}, "run_times": {"this_property": ["r²SCAN single point, 2 runs (12 atoms): 17 s (25 k-points) and 38 s (100 k-points) on 4 vCPUs (Intel Xeon).", "r²SCAN single point with band energies, 2 runs (12 atoms, 25 k-points): 18 s (bands at 8 k-points) and 37 s (bands at 26 k-points) on 4 vCPUs (Intel Xeon).", "r²SCAN+SOC single point with band energies (12 atoms, 25 k-points, with a search for the band edges over many further k-points): 16 s on 16 vCPUs (Intel Xeon).", "Together these used 12 vCPU-minutes."]}}